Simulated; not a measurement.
{"formula": "LuAu", "space_group": "Pm-3m", "property": "Mössbauer parameters", "of": {"nucleus": "197Au"}, "method": {"name": "r²SCAN", "program": "dft", "known_error": "In our tests on ten salts, and no alloy, its splittings missed the measured ones by 0.4 mm/s on average, and by as much where they were small."}, "notes": ["The parameters are for atoms at rest. They are calculated with harder PAW data than usual. Velocities are for the γ ray of 77.3 keV.", "The line was fitted to shifts from −1.47 to +2.45 mm/s, so one outside that range may be further off.", "The values leave out spin–orbit coupling.", "The remaining notes are on the crystal's structure and ground state.", "A real form can lie above another if it is made at high pressure or temperature. DFT can also misrank two forms, as r²SCAN puts rutile above anatase, and hcp Co above bcc."], "structure": {"cell": {"a": 3.504}, "sites": [["Lu", "1a", 0, 0, 0], ["Au", "1b", 0.5, 0.5, 0.5]], "relaxed_in": "r²SCAN", "starting_structure": "a measured one from the Crystallography Open Database"}, "values": {"sites": {"Au": {"isomer_shift_mm_per_s": null, "quadrupole_splitting_mm_per_s": 0}}}, "ground_state": {"method": "r²SCAN", "program": "dft", "energy_above_hull_meV_per_atom": 17, "magnetic_order": "none"}, "notes_on_the_results": {"notes": ["At Au the isomer shift comes out as +6.00 mm/s.", "By Löwdin's projections, Au's d orbitals hold 9.56 electrons. These counts move charge from anions to cations, so they compare only between sites with like neighbours, and to about 0.03 electron.", "The isomer shift is against a source in Pt, from the density at the nucleus by a straight line that is fitted to the measured shifts of 12 sites. It misses those by nearly a fifth of their range, so the shift isn't given as a value.", "The remaining notes are on the crystal's structure and ground state.", "The crystal lies 17 meV per atom above another structure of this formula, one built by analogy with a form of TmAu, in space group Cmcm."]}, "run_times": {"this_property": ["r²SCAN single point with electric field gradients, 2 runs (2 atoms, 800 eV cutoff): 36 s (9,826 k-points) and 70 s (24,334 k-points) on 4 vCPUs (AMD EPYC).", "r²SCAN single point (2 atoms, 5,324 k-points): 8 s on 4 vCPUs (AMD EPYC).", "Together these used 7.6 vCPU-minutes."]}}